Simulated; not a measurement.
{"material": "amorphous SiO₂/largely crystalline HfO₂ with an oxide layer of 50% Ba and 50% Ta", "family": "dipole layers between amorphous silica and largely crystalline hafnia", "design": {"dopant": "Ta", "codopant": "Ba", "share": 50}, "added_cations_1e14_per_cm2": {"Ba": 3.63, "Ta": 3.63}, "method": "Learned potentials made this structure. NEP89 quenched the two films, and PET-MAD relaxed them, and then, with every mass set to 25 u, melted the middle of the stack at 5000 K, held it at 3200 K for 4.5 ps, cooled it to 1400 K in 9 ps and then to 100 K, and relaxed it. r²SCAN at 500 eV (PAW, Γ point, dipole correction) then relaxed it for up to 12 steps, towards 0.12 eV/Å. Atoms tagged 0 stayed where the potentials put them, and those tagged 2 moved as one body. The undoped stacks' and crystalline oxides' values were calculated beforehand in the DFT code, with the same PAW files. A threshold shift is the vacuum step of a blank, which is the same stack with a layer of HfO₂, less this stack's.", "check_against_measurements": "This method missed its check: for six elements, differences between mean shifts were 0.32 V off, where 0.25 was allowed and predicting no change gives 0.44. That supports a large change's direction, and not its size. The other quantities are unchecked. No measured shift was compared for Ba.", "limits": "There is no silicon channel, gate metal or fixed charge, and the layer was put at the interface by hand. The potentials have no explicit long-range electrostatics. PET-MAD's energies favour large dipoles more than r²SCAN's do, so it probably exaggerates differences between layers. The slab's free faces can set its gap. The melt's height is fixed by an assumed volume for each oxide, which the added thickness mostly repeats.", "note": "This is one small glass. Its step scatters from glass to glass by 0.6 to 1.2 V, depending on the layer, so only the mean of many is a prediction. A state's shares are as the DFT code divides it among the atoms, and another division would give other shares.", "zero_of_the_shifts": "The blank only adds HfO₂ to HfO₂, which should shift nothing, yet its vacuum step lies 0.26 ± 0.05 V from that of the stack with no layer, for an unknown cause. So the zero of these shifts is unsure by about that much, and those from the blank were mostly more negative than the measured ones.", "threshold_shift_of_all_cells_V": {"mean": -0.731, "standard_error": 0.082, "cells": 128, "mean_from_the_stack_with_no_layer": -0.466}, "r2SCAN": {"vacuum_step_hafnia_less_silica_eV": -2.538, "slab_gap_eV": 2.401, "highest_filled_state_shares": {"O": 0.94, "Si": 0.04, "Hf": 0.0, "Ba": 0.02, "Ta": 0.0}, "lowest_empty_state_shares": {"O": 0.35, "Si": 0.0, "Hf": 0.18, "Ba": 0.0, "Ta": 0.46}, "threshold_shift_V": 0.836, "largest_force_left_eV_per_angstrom": 0.313, "dopants": {"Ba": {"effective_coordination_number": 5.37, "oxygen_bond_angstrom": 2.698, "share_of_its_oxygens_on_Si": 0.78, "share_of_its_oxygens_on_Hf": 0.11}, "Ta": {"effective_coordination_number": 4.8, "oxygen_bond_angstrom": 1.946, "share_of_its_oxygens_on_Si": 0.11, "share_of_its_oxygens_on_Hf": 0.74}}, "Si_O_Si_bridges": 42, "oxygens_on_one_Si": 11, "O_O_bonds": 0}, "structure_from_the_learned_potentials": {"cell_angstrom": [10.5, 10.5, 30.0], "elements": "O O O O O Si Si Si Si O Si Si O O O O O O O O Si Si O O Si Si O O O O Si O O Si Si O O Si O O Si Si Si Si O Si O O O O O O Si Si O O O Si O O O O O Si O O O O O Si O O Hf O Hf Hf Hf Hf O O O O O O O O O O O Hf O O O O O O O O O O O O O O Hf Hf Hf O O O O O Hf Hf Hf O O O O O Hf Hf Hf Hf Hf Hf O Hf O Hf Hf O O O O O Hf Hf O O Hf O O O Ba O O Ta O Ta O Ta O O Ta Ba O O O O O O Ba O O Ba", "tags": "0110100111100100111001010110001111000011111110111000011100000000001110012211112111212112212221211212122112122121212112121221222211221111212221121111111111111111111111", "positions_angstrom": [[1.5, 6.109, 8.764], [10.495, 2.164, 11.584], [1.093, 10.338, 11.572], [9.453, 1.032, 5.437], [9.883, 8.441, 12.174], [4.208, 8.184, 6.442], [9.647, 2.476, 6.232], [9.492, 5.34, 11.265], [0.73, 8.719, 11.458], [3.92, 9.446, 10.897], [7.148, 4.149, 9.725], [3.072, 6.487, 8.63], [7.533, 4.379, 8.133], [0.47, 4.719, 11.69], [8.498, 3.562, 5.818], [2.8, 2.696, 7.756], [1.912, 1.506, 9.867], [2.021, 2.996, 13.091], [2.098, 8.002, 12.017], [9.347, 2.106, 7.795], [7.524, 4.675, 6.547], [0.585, 3.321, 12.544], [7.769, 8.031, 7.875], [9.767, 3.492, 13.621], [6.704, 9.218, 7.905], [0.255, 7.099, 9.1], [4.582, 7.26, 12.486], [3.265, 4.152, 5.672], [8.193, 6.123, 6.162], [9.105, 8.671, 5.635], [8.971, 5.031, 14.133], [5.604, 9.676, 14.431], [9.637, 0.568, 9.852], [6.336, 1.983, 11.382], [9.963, 10.041, 5.948], [0.976, 9.902, 5.429], [5.645, 8.907, 6.72], [2.952, 1.328, 8.62], [4.965, 2.44, 12.053], [8.414, 1.396, 14.78], [3.607, 7.883, 11.416], [5.034, 9.98, 15.873], [0.523, 1.013, 10.616], [8.209, 2.615, 13.85], [9.722, 6.452, 10.136], [2.338, 2.895, 6.199], [6.097, 0.362, 11.096], [3.566, 6.832, 10.137], [5.981, 4.982, 10.367], [3.351, 7.867, 7.795], [0.69, 3.065, 6.067], [9.98, 10.101, 7.57], [4.397, 5.188, 6.31], [5.068, 10.204, 10.027], [5.89, 9.061, 9.279], [1.665, 1.828, 18.885], [5.934, 4.643, 6.107], [2.359, 10.478, 6.044], [3.961, 5.355, 7.878], [3.424, 9.337, 5.622], [2.252, 0.192, 7.676], [2.692, 1.472, 5.449], [4.458, 0.77, 8.884], [8.807, 7.499, 6.768], [10.143, 7.243, 7.632], [4.354, 6.725, 5.695], [0.782, 8.446, 9.814], [8.572, 4.244, 10.551], [6.786, 2.538, 9.929], [9.003, 0.622, 8.352], [7.481, 0.161, 7.922], [4.11, 0.85, 15.838], [3.988, 5.066, 24.142], [5.138, 3.316, 24.567], [8.424, 8.368, 20.493], [5.59, 3.245, 19.046], [0.306, 6.64, 19.003], [0.225, 0.03, 18.723], [10.387, 3.325, 24.571], [4.149, 6.904, 20.741], [3.777, 5.546, 15.563], [1.621, 3.275, 20.981], [2.695, 3.323, 24.518], [6.628, 4.97, 19.005], [5.458, 5.067, 22.753], [1.644, 10.388, 20.783], [9.356, 3.314, 20.873], [5.457, 8.568, 22.751], [10.384, 10.324, 24.566], [2.959, 1.812, 17.16], [7.942, 10.323, 24.517], [7.984, 8.572, 22.559], [5.458, 1.57, 22.748], [4.206, 10.338, 20.794], [2.693, 10.32, 24.514], [9.589, 4.932, 18.892], [1.775, 0.001, 17.198], [2.737, 1.575, 22.559], [9.363, 10.16, 20.338], [2.735, 8.574, 22.554], [9.526, 6.713, 20.74], [5.135, 10.319, 24.564], [5.132, 6.817, 24.566], [9.075, 7.674, 18.487], [5.644, 6.905, 19.087], [1.323, 10.325, 23.041], [2.936, 1.546, 20.495], [7.986, 5.071, 22.562], [10.383, 6.821, 24.567], [1.64, 4.895, 18.976], [7.941, 6.825, 24.517], [9.306, 9.973, 17.487], [6.576, 3.319, 23.042], [8.215, 1.554, 20.439], [1.326, 3.325, 23.043], [1.747, 6.681, 17.208], [6.917, 6.793, 20.817], [7.987, 1.574, 22.56], [6.773, 10.49, 20.941], [7.945, 3.322, 24.518], [3.044, 5.218, 20.455], [3.985, 8.568, 24.14], [9.236, 8.572, 24.145], [8.173, 5.019, 20.429], [6.572, 6.819, 23.042], [9.239, 5.071, 24.146], [2.691, 6.824, 24.51], [3.991, 1.569, 24.142], [1.293, 8.595, 18.842], [0.264, 3.354, 19.437], [6.574, 10.32, 23.041], [0.207, 8.574, 22.755], [4.113, 3.392, 20.385], [6.859, 3.259, 20.87], [1.614, 6.831, 20.748], [6.123, 10.008, 17.144], [9.239, 1.574, 24.146], [2.886, 8.594, 20.41], [0.209, 1.578, 22.755], [2.736, 5.069, 22.557], [1.321, 6.823, 23.038], [8.819, 5.8, 12.684], [6.883, 8.808, 19.204], [0.207, 5.073, 22.753], [8.146, 9.826, 13.271], [7.574, 4.084, 14.268], [7.595, 2.09, 12.424], [7.844, 8.702, 17.189], [9.464, 5.758, 15.384], [2.938, 5.014, 17.026], [6.477, 7.221, 17.308], [2.099, 8.598, 16.671], [4.36, 8.718, 18.95], [6.706, 1.508, 18.977], [5.566, 10.306, 19.374], [5.893, 6.843, 14.677], [4.203, 1.211, 18.77], [4.046, 5.681, 18.578], [9.611, 1.772, 18.898], [1.938, 3.435, 16.565], [1.281, 8.706, 15.157], [4.285, 3.426, 17.47], [3.37, 0.69, 13.148], [3.933, 8.764, 16.222], [8.008, 8.407, 15.449], [3.905, 4.681, 11.787]]}, "structure_after_r2SCAN": {"cell_angstrom": [10.5, 10.5, 30.0], "elements": "O O O O O Si Si Si Si O Si Si O O O O O O O O Si Si O O Si Si O O O O Si O O Si Si O O Si O O Si Si Si Si O Si O O O O O O Si Si O O O Si O O O O O Si O O O O O Si O O Hf O Hf Hf Hf Hf O O O O O O O O O O O Hf O O O O O O O O O O O O O O Hf Hf Hf O O O O O Hf Hf Hf O O O O O Hf Hf Hf Hf Hf Hf O Hf O Hf Hf O O O O O Hf Hf O O Hf O O O Ba O O Ta O Ta O Ta O O Ta Ba O O O O O O Ba O O Ba", "tags": "0110100111100100111001010110001111000011111110111000011100000000001110012211112111212112212221211212122112122121212112121221222211221111212221121111111111111111111111", "positions_angstrom": [[1.5, 6.109, 8.764], [10.562, 2.183, 11.692], [0.994, 10.319, 11.587], [9.453, 1.032, 5.437], [9.942, 8.311, 12.234], [4.208, 8.184, 6.442], [9.647, 2.476, 6.232], [9.397, 5.307, 11.14], [0.75, 8.674, 11.484], [3.852, 9.478, 10.833], [7.169, 4.083, 9.694], [3.072, 6.487, 8.63], [7.533, 4.379, 8.133], [0.356, 4.8, 11.71], [8.498, 3.562, 5.818], [2.8, 2.696, 7.756], [1.91, 1.49, 9.888], [1.887, 3.202, 13.292], [2.143, 8.027, 12.054], [9.347, 2.106, 7.795], [7.524, 4.675, 6.547], [0.488, 3.452, 12.618], [7.769, 8.031, 7.875], [9.547, 3.652, 13.597], [6.704, 9.218, 7.905], [0.245, 7.08, 9.091], [4.69, 7.431, 12.454], [3.265, 4.152, 5.672], [8.193, 6.123, 6.162], [9.105, 8.671, 5.635], [8.431, 5.082, 13.871], [5.524, 10.23, 14.445], [9.621, 0.619, 9.871], [6.293, 1.923, 11.3], [9.963, 10.041, 5.948], [0.976, 9.902, 5.429], [5.645, 8.907, 6.72], [2.952, 1.328, 8.62], [4.929, 2.392, 11.972], [8.427, 1.408, 14.683], [3.629, 7.924, 11.395], [4.994, 10.714, 15.847], [0.508, 1.045, 10.645], [8.108, 2.574, 13.721], [9.629, 6.428, 10.033], [2.338, 2.895, 6.199], [6.107, 0.305, 11.04], [3.569, 6.815, 10.159], [6.084, 4.961, 10.413], [3.351, 7.867, 7.795], [0.69, 3.065, 6.067], [9.98, 10.101, 7.57], [4.397, 5.188, 6.31], [5.044, 10.179, 9.992], [5.862, 9.026, 9.258], [1.628, 2.679, 18.805], [5.934, 4.643, 6.107], [2.359, 10.478, 6.044], [3.961, 5.355, 7.878], [3.424, 9.337, 5.622], [2.252, 0.192, 7.676], [2.692, 1.472, 5.449], [4.458, 0.77, 8.884], [8.807, 7.499, 6.768], [10.143, 7.243, 7.632], [4.354, 6.725, 5.695], [0.768, 8.404, 9.849], [8.642, 4.086, 10.436], [6.728, 2.496, 9.849], [9.003, 0.622, 8.352], [7.481, 0.161, 7.922], [4.085, 1.593, 15.791], [3.941, 5.913, 24.084], [5.091, 4.162, 24.509], [8.378, 9.213, 20.443], [5.533, 4.08, 18.971], [0.256, 7.49, 18.992], [0.206, 0.879, 18.7], [10.341, 4.172, 24.513], [4.095, 7.74, 20.71], [3.708, 6.356, 15.528], [1.559, 4.108, 20.916], [2.649, 4.17, 24.46], [6.564, 5.804, 18.951], [5.411, 5.913, 22.695], [1.583, 11.242, 20.711], [9.302, 4.164, 20.804], [5.41, 9.415, 22.692], [10.337, 11.171, 24.508], [2.912, 2.62, 17.048], [7.895, 11.169, 24.458], [7.937, 9.419, 22.501], [5.412, 2.416, 22.69], [4.15, 11.194, 20.745], [2.646, 11.166, 24.455], [9.532, 5.784, 18.836], [1.707, 0.814, 17.154], [2.69, 2.422, 22.5], [9.305, 11.008, 20.31], [2.688, 9.42, 22.496], [9.483, 7.553, 20.714], [5.088, 11.165, 24.505], [5.086, 7.663, 24.507], [9.008, 8.507, 18.471], [5.594, 7.75, 19.035], [1.276, 11.171, 22.982], [2.884, 2.398, 20.421], [7.939, 5.917, 22.503], [10.337, 7.668, 24.509], [1.58, 5.758, 18.938], [7.894, 7.672, 24.458], [9.288, 10.791, 17.482], [6.529, 4.166, 22.983], [8.165, 2.398, 20.378], [1.279, 4.172, 22.984], [1.606, 7.514, 17.112], [6.872, 7.632, 20.764], [7.941, 2.421, 22.502], [6.712, 11.354, 20.888], [7.898, 4.169, 24.46], [2.998, 6.062, 20.402], [3.938, 9.414, 24.081], [9.189, 9.418, 24.086], [8.119, 5.862, 20.363], [6.525, 7.665, 22.984], [9.192, 5.918, 24.087], [2.644, 7.67, 24.451], [3.944, 2.415, 24.084], [1.257, 9.415, 18.81], [0.21, 4.2, 19.366], [6.527, 11.167, 22.983], [0.16, 9.42, 22.696], [4.058, 4.231, 20.312], [6.803, 4.101, 20.809], [1.567, 7.673, 20.717], [6.09, 10.826, 17.107], [9.192, 2.42, 24.087], [2.85, 9.435, 20.363], [0.162, 2.424, 22.696], [2.69, 5.915, 22.498], [1.274, 7.669, 22.98], [8.511, 5.786, 12.417], [6.828, 9.656, 19.183], [0.16, 5.919, 22.694], [8.251, 9.882, 13.034], [7.222, 3.934, 13.976], [7.609, 1.986, 12.282], [7.824, 9.556, 17.136], [8.349, 6.071, 15.061], [2.853, 5.846, 16.979], [6.428, 8.081, 17.292], [2.028, 9.425, 16.598], [4.32, 9.554, 18.93], [6.661, 2.355, 18.912], [5.516, 11.149, 19.318], [6.019, 7.393, 14.757], [4.146, 2.041, 18.693], [3.974, 6.538, 18.525], [9.568, 2.602, 18.861], [1.862, 4.268, 16.526], [1.388, 9.611, 14.99], [4.205, 4.254, 17.419], [3.168, 0.796, 13.116], [3.866, 9.554, 16.319], [8.133, 9.04, 15.487], [4.198, 4.798, 11.992]]}, "run_times": ["melt and quench of 2 cells with the learned potential PET-MAD, 64 runs (166 atoms): 1,967 to 9,373 s each on 4 vCPUs (AMD EPYC, Intel Xeon).", "r²SCAN relaxation, 128 runs (166 atoms): 128 to 1,095 s each on 16 vCPUs (AMD EPYC, Intel Xeon).", "HSE06 single point, 4 runs (166 atoms): 546 to 1,048 s each on 16 vCPUs (AMD EPYC, Intel Xeon)."]}